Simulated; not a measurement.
{"formula": "KLi6SbO6", "space_group": "R-3m", "property": "orbital make-up of the electronic states", "method": {"name": "r²SCAN, with Löwdin's projections of the states", "program": "our DFT code", "known_error": "In our tests on 61 crystals, our DFT code and VASP agreed within 0.05 eV on a centre and 1 point on a share nine times in ten, but another choice of orbitals often changes a share by 10 to 60% of itself, and typically moves a centre by 0.1 eV, or by 0.3 for an early metal's d and 0.7 for a metal's p."}, "notes": ["Our DFT code projects the states on free atoms' orbitals, made orthogonal by Löwdin's method, and our own script averages over energy, so counts and shares are approximate.", "A shell's centre is the mean energy of the middle 80% of its filled states, over all its element's atoms, and its marks are the means around their 10% and 90% points. Its count includes its share of the bonds, so a formally empty shell has one too.", "What a shell has below the lowest energy that is counted, as in the 2s bands of N, O and F, is left out, so its count can be short.", "Energies are from the valence-band top, and states are counted down to −12 eV, or −17 for K 3p and Sb 5s. A shell may have gaps between its marks, so its centre is a mean and needn't be a level. Weight in a distant band can pull a mark far out, and the centre too.", "The shares of the highest filled and the lowest empty state are means over any states that are degenerate with them. Those within 0.3 eV can differ, since a flatter band nearby can outweigh that state.", "These states are calculated without spin–orbit coupling, which would split Sb 5p.", "The remaining notes are on the crystal's structure and ground state.", "The gap in r²SCAN is typically 20 to 30% too narrow, by our tests."], "caution": "Some of these results are doubtful; see the notes after them.", "values": {"filled_shells": {"K 3p": {"electrons_per_atom": 5.9, "centre_eV": -12.75, "lower_mark_eV": -12.8, "upper_mark_eV": -12.6}, "Sb 5s": {"electrons_per_atom": 0.7, "centre_eV": -7.1, "lower_mark_eV": -7.3, "upper_mark_eV": -7.0}, "Sb 5p": {"electrons_per_atom": 1.1, "centre_eV": -3.9, "lower_mark_eV": -4.3, "upper_mark_eV": -3.4}, "O 2p": {"electrons_per_atom": 5.3, "centre_eV": -1.64, "lower_mark_eV": -4.0, "upper_mark_eV": -0.5}}, "shares_within_0.3_eV_of_the_valence_band_top_percent": {"O 2p": 98, "the rest": 2}, "shares_within_0.3_eV_of_the_conduction_band_bottom_percent": {"O 2p": 26, "Sb 5s": 20, "the rest": 54}, "shares_of_the_highest_filled_state_percent": {"O 2p": 99, "the rest": 1}, "shares_of_the_lowest_empty_state_percent": {"O 2p": 23, "Sb 5s": 19, "the rest": 58}}, "structure": {"cell": {"a": 8.23, "c": 7.139}, "sites": [["K", "3a", 0, 0, 0], ["Li", "18g", 0.3435, 0, 0.5], ["Sb", "3b", 0, 0, 0.5], ["O", "18h", 0.1182, 0.8818, 0.655]], "relaxed_in": "r²SCAN", "starting_structure": "a calculated one, made by putting other elements into a structure from the Materials Project or the Crystallography Open Database and relaxing it with the learned potential PET-OMat"}, "ground_state": {"method": "r²SCAN", "program": "our DFT code", "energy_above_hull_meV_per_atom": 0, "magnetic_order": "none"}, "notes_on_the_results": {"notes": ["The highest energy at which K 3p holds most of the states is −12.60 eV, and the next band begins 5.10 eV above that.", "The rest of the states lies in shells that aren't named, such as most elements' outer s, or in no orbital, as between the atoms. At the conduction-band bottom it is so large that the named shells are a poor description. Most metals' empty p shells aren't projected on, so their neighbours' counts and shares take in part of that weight."]}, "run_times": {"this_property": ["Our DFT code, r²SCAN single point with density of states (14 atoms, 5×5×5 k-mesh, 11×11×11 k-mesh for the density of states): 10 s on 16 vCPUs (AMD EPYC)."]}}